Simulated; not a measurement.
{"formula": "K2HgSnI4", "space_group": "C2/m", "property": "spin–orbit splittings at the band edges", "method": {"name": "r²SCAN with spin–orbit coupling", "program": "dft", "known_error": "In our tests on 11 semiconductors with no atom heavier than tellurium, r²SCAN's split-off energies were typically 5% under the measured ones (in Carrier and Wei, arXiv:cond-mat/0403409), while its gaps are usually too narrow, and its spin splittings have had only one test against measurement (Sakano et al., arXiv:1205.3005)."}, "notes": ["The bands, and so the gap, were made self-consistent with spin–orbit coupling, with no atom moved.", "The crystal has an inversion, which with time reversal keeps every level twofold, so no band's spins are split.", "Coordinates of k are in the reciprocal axes of the conventional cell.", "The remaining notes are on the crystal's structure and ground state.", "The gap of a halide in r²SCAN+rVV10 is typically 25 to 35% too narrow, by our tests.", "With spin–orbit coupling a gap in r²SCAN+rVV10 is usually too narrow, so it needn't be nearer the real one than the gap without."], "structure": {"cell": {"a": 14.613, "b": 4.741, "c": 9.698, "beta": 109.48}, "sites": [["K", "4i", 0.3043, 0, 0.7935], ["Hg", "2a", 0, 0, 0], ["Sn", "2d", 0, 0.5, 0.5], ["I", "4i", 0.1249, 0, 0.4271], ["I", "4i", 0.36, 0, 0.1745]], "relaxed_in": "r²SCAN+rVV10", "starting_structure": "a calculated one from the Alexandria database"}, "values": {"r²SCAN_gap_without_the_coupling_eV": 2.24, "r²SCAN_gap_with_the_coupling_eV": 2.1, "valence_top_at": "near k = (0, 0.26, 0.5)", "conduction_bottom_at": "zone-boundary point k = (1, 0, 0)", "valence_spin_splitting_meV": 0, "valence_spin_splitting_coefficient_α_eV_Å": 0, "conduction_spin_splitting_meV": 0, "conduction_spin_splitting_coefficient_α_eV_Å": 0}, "ground_state": {"method": "r²SCAN+rVV10", "program": "dft", "energy_above_hull_meV_per_atom": 66, "magnetic_order": "none"}, "notes_on_the_results": {"notes": ["Without the coupling, neither edge is a threefold level that lies clear of the other bands, so no split-off energy is given."]}, "run_times": {"this_property": ["r²SCAN single point, 2 runs (8 atoms): 8 s (36 k-points) and 24 s (120 k-points) on 4 vCPUs (Intel Xeon).", "r²SCAN single point with band energies (8 atoms, 36 k-points, bands at 86 k-points): 5 s on 16 vCPUs (AMD EPYC).", "r²SCAN single point with band energies, 2 runs (8 atoms, 36 k-points): 15 s (bands at 15 k-points) and 22 s (bands at 20 k-points) on 4 vCPUs (Intel Xeon).", "r²SCAN+SOC single point with band energies (8 atoms, 36 k-points, with a search for the band edges over many further k-points): 20 s on 16 vCPUs (Intel Xeon).", "Together these used 11 vCPU-minutes."]}}